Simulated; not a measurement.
{"formula": "CaLaCo", "space_group": "C2/m", "property": "magnetic ground state among collinear orders", "method": {"name": "r²SCAN+rVV10", "program": "dft", "known_error": "On metals of V to Ni other than oxides and halides in our tests, it told rightly whether a magnet has a net moment or is an antiferromagnet in 82 of 96, made strong magnets' net moments 14% too large on average, and gave moments to 13 of 22 that have no magnetic order. Its competing phases and elements may have used any of our builds. Put on one zero, their energies agreed within 0.13 meV per atom in nine of ten, but about one magnetic run in fifty ended in another state."}, "notes": ["The moments are spins alone, and a site's is that within a sphere whose radius is about 0.4 of its atom's shortest bond.", "r²SCAN puts the magnetic metals Cr, Fe and Co too low in energy beside many of their compounds, so one that has been made can seem unstable, most of all where that element is among its competing phases.", "Plain r²SCAN's moments in the antiferromagnetic metals that we tested were about right where the measured ones are large, but 1 to 2 μB too high where those are about 2 μB or less. Plain r²SCAN also gives moments, small or large, to many metals that have no magnetic order."], "caution": "Some of these results are doubtful; see the notes after them.", "values": {"magnetic_order": "antiferromagnetic", "kind_of_order_is_decided_in_this_method": true, "net_moment_μB_per_formula_unit": 0.0, "site_moments_μB": {"Ca": [0.06, -0.06], "La": [0.14, -0.14], "Co": [1.47, -1.47]}, "list_of_orders": [{"order": "the ground state's order (spins opposed in none of the Co–Co pairs at 2.27 Å, all at 5.43 Å and all at 7.40 Å)", "energy_meV_per_magnetic_atom": -7.6}, {"order": "spins opposed in none of the Co–Co pairs at 2.27 Å, all at 5.43 Å and none at 7.40 Å", "energy_meV_per_magnetic_atom": -1.6}, {"order": "parallel spins", "energy_meV_per_magnetic_atom": 0}, {"order": "spins opposed in none of the Co–Co pairs at 2.27 Å, none at 5.43 Å and all at 7.40 Å", "energy_meV_per_magnetic_atom": 2.8}, {"order": "spins opposed in all of the Co–Co pairs at 2.27 Å, all at 5.43 Å and all at 7.40 Å (0.5 μB on Co)", "energy_meV_per_magnetic_atom": 167}]}, "structure": {"cell": {"a": 14.862, "b": 3.81, "c": 6.351, "beta": 100.25}, "sites": [["Ca", "4i", 0.0852, 0, 0.2806], ["La", "4i", 0.3399, 0, 0.1931], ["Co", "4i", 0.2513, 0, 0.5955]], "relaxed_in": "r²SCAN+rVV10", "starting_structure": "a calculated one from the Alexandria database"}, "ground_state": {"method": "r²SCAN+rVV10", "program": "dft", "energy_above_hull_meV_per_atom": 121}, "notes_on_the_results": {"notes": ["By their coarse meshes of k-points, the list's energies can be several meV off.", "Another structure of this formula, one built by analogy with a form of NaLaCo, in space group P-3m1, lies 89 meV per atom below the crystal.", "Spins are parallel out to 3.81 Å, and opposed in all of the Co–Co pairs at 5.49 Å and in none at 5.84 Å.", "This is the lowest state found from 14 collinear starts. The list's distances and energies, per Co, are from rougher runs with fewer k-points, on the structure relaxed from parallel spins. With the two compared states relaxed and with the full k-points, this state lies 11.3 meV per Co below parallel spins. The list leaves out further states, from +67 up."]}}